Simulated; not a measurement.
{"formula": "Sr3La4O9", "space_group": "R3", "property": "elastic stiffness", "method": {"name": "r²SCAN, from the stresses under small strains with the atoms relaxed, at 0 K", "program": "dft", "known_error": "In our tests of r²SCAN on semiconductors and insulators without moments, the bulk modulus was typically 6% from the measured one (167 crystals), and the shear modulus 4%, mostly too high (57)."}, "notes": ["The remaining notes are on the crystal's structure and ground state.", "The gap in r²SCAN is typically 20 to 30% too narrow, by our tests."], "caution": "Some of these results are doubtful; see the notes after them.", "structure": {"cell": {"a": 6.197, "c": 26.864}, "sites": [["Sr", "3a", 0, 0, 0], ["Sr", "3a", 0, 0, 0.1804], ["Sr", "3a", 0, 0, 0.5676], ["La", "3a", 0, 0, 0.3085], ["La", "3a", 0, 0, 0.4365], ["La", "3a", 0, 0, 0.7412], ["La", "3a", 0, 0, 0.8727], ["O", "9b", 0.0002, 0.6186, 0.1522], ["O", "9b", 0.0206, 0.6443, 0.0376], ["O", "9b", 0.0496, 0.3376, 0.9239]], "relaxed_in": "r²SCAN", "starting_structure": "a calculated one from the Alexandria database"}, "values": {"bulk_modulus_GPa": null, "shear_modulus_GPa": null, "young_modulus_GPa": null, "poisson_ratio": null, "elastically_stable": null, "elastic_constants_GPa": null, "density_g_per_cm3": 5.37}, "ground_state": {"method": "r²SCAN", "program": "dft", "energy_above_hull_meV_per_atom": 113, "magnetic_order": "none"}, "notes_on_the_results": {"notes": ["A strain of about 1% moves atoms by up to 0.18 Å, too far for the stresses to be taken as linear in it, so there are no reliable elastic constants. The crystal is very soft along that motion, or unstable. Atoms of the site O1, counting that element's sites in the structure's order, move furthest, one of them roughly along [2−1−1], under the strain ε₃ = +1%, ε₄ = −0.7%, ε₅ = −1.3% (x along a and y in the plane of a and b).", "A linear fit to the stresses all the same gives, in GPa, C₁₁ = 149, C₁₂ = 85.3, C₁₃ = 56.4, C₃₃ = 168, C₄₄ = 11.1, C₁₄ = 9.3, C₁₅ = 5.3 (atoms relaxed under strains of about 1%, x along a and y in the plane of a and b). Hill's mean of those gives a bulk modulus of 95.8 GPa and a shear modulus of 21.0 GPa. These numbers may be far off, and don't count as results.", "The remaining notes are on the crystal's structure and ground state.", "Another structure of this formula, one from the Materials Project in space group Cc, lies 74 meV per atom below the crystal."]}, "run_times": {"this_property": ["r²SCAN relaxation in a fixed cell for the elastic constants, 4 runs (16 atoms, 81 k-points): from 31 s (5 steps) to 52 s (7 steps) on 16 vCPUs (AMD EPYC), summing to 2.8 min."]}}